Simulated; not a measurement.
{"formula": "ZnSe", "space_group": "F-43m", "property": "the optical frequencies, with the atoms that move in each", "method": {"name": "lattice dynamics at Γ, starting from the crystal as relaxed in HSE06+D3", "program": "our DFT code", "run_in": "HSE06+D3", "as_run": ["Our DFT code calculated the vibrations at Γ by perturbation theory in HSE06+D3, for the relaxed crystal."], "in_general": "The harmonic frequencies at the zone centre of the primitive cell are calculated in the ground state's own method and magnetic order, for a metal or an insulator. They leave out the longitudinal shift, anharmonicity and the rest of the zone, so they can't show that a crystal is stable. Against 15 or more crystals' measurements, r²SCAN's and HSE06's highest frequency was typically 2 or 3% off, more if soft. Our DFT code gives the force constants, or VASP the forces on displaced atoms, from which our own scripts take them. The scripts impose the crystal's symmetry and the acoustic sum rule, and find the modes."}, "notes": ["Our DFT code calculated the vibrations at Γ by perturbation theory in HSE06+D3, for the relaxed crystal."], "structure": {"cell": {"a": 5.622}, "sites": [["Zn", "4a", 0, 0, 0], ["Se", "4c", 0.25, 0.25, 0.25]], "relaxed_in": "HSE06+D3", "starting_structure": "a measured one from the Crystallography Open Database"}, "values": {"lowest_optical_vibration_at_Γ_in_cm⁻¹": 218, "highest_vibration_at_Γ_without_the_longitudinal_shift_in_cm⁻¹": 218}, "notes_on_the_results": {"notes": ["Optical vibrations at Γ in cm⁻¹: 218 (×3). Its kinetic energy is 55% Zn and 45% Se. In a polar crystal these are the transverse frequencies.", "Each element's frequency in cm⁻¹, if one of its atoms moved in every primitive cell, all in step, with the other atoms held, as a root mean square over sites and directions: Zn 161 and Se 146. That leaves out the forces between an atom and its own copies, the nearest 4.0 Å away, so an atom that moved alone could be far faster. The root mean square of all the frequencies at Γ, with the three acoustic ones as zero, is 154 cm⁻¹."]}, "run_times": {"this_calculation": ["Our DFT code, HSE06+D3 DFPT Γ-point phonons with their ground state (2 atoms, 7×7×7 k-mesh): 35 s on 16 vCPUs (Intel Xeon)."]}}